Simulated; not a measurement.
{"formula": "La4FeGa3O12", "space_group": "P-1", "property": "magnetic ground state among collinear orders", "method": {"name": "r²SCAN+U (U = 2.5 eV on Fe)", "program": "dft", "known_error": "On oxides and halides with a U in our tests, it told rightly whether a magnet has a net moment or is an antiferromagnet in 158 of 184, missed measured ordered moments by 0.3 μB on average, and gave an order to 10 of 11 that really have none. Its competing phases and elements may have used one too. Put on one zero, their energies agreed within 0.13 meV per atom in nine of ten, but about one magnetic run in fifty ended in another state."}, "notes": ["The moments are spins alone, and a site's is that within a sphere whose radius is about 0.4 of its atom's shortest bond.", "A label such as O1 counts that element's sites, in the structure's order.", "In our tests on oxides, the gap in r²SCAN with a U missed measured ones by 0.5 eV on average, and was about as often too wide as too narrow."], "caution": "Some of these results are doubtful; see the notes after them.", "values": {"magnetic_order": "antiferromagnetic", "kind_of_order_is_decided_in_this_method": true, "net_moment_μB_per_formula_unit": 0.0, "site_moments_μB": {"Fe": [3.98, -3.98], "O1": [0.09, -0.09], "O2": [0.1, -0.1], "O5": [0.1, -0.1]}, "list_of_orders": [{"order": "the ground state's order (spins opposed in all of the Fe–Fe pairs at 5.52 Å, none at 5.56 Å and all at 9.54 Å)", "energy_meV_per_magnetic_atom": -11.2}, {"order": "spins opposed in all of the Fe–Fe pairs at 5.52 Å, none at 5.56 Å and none at 9.54 Å", "energy_meV_per_magnetic_atom": -11.0}, {"order": "spins opposed in half of the Fe–Fe pairs at 5.52 Å, all at 5.56 Å and none at 9.54 Å", "energy_meV_per_magnetic_atom": -10.8}, {"order": "spins opposed in half of the Fe–Fe pairs at 5.52 Å, all at 5.56 Å and all at 9.54 Å", "energy_meV_per_magnetic_atom": -10.6}, {"order": "parallel spins", "energy_meV_per_magnetic_atom": 0}]}, "structure": {"cell": {"a": 5.519, "b": 5.515, "c": 9.541, "alpha": 106.86, "beta": 90.21, "gamma": 119.52}, "sites": [["La", "2i", 0.1193, 0.2448, 0.3759], ["La", "2i", 0.3825, 0.7573, 0.1259], ["Fe", "1a", 0, 0, 0], ["Ga", "1f", 0.5, 0, 0.5], ["Ga", "2i", 0.2488, 0.4986, 0.7489], ["O", "2i", 0.0483, 0.6701, 0.8729], ["O", "2i", 0.1469, 0.2095, 0.8524], ["O", "2i", 0.1056, 0.7917, 0.396], ["O", "2i", 0.3544, 0.7899, 0.6447], ["O", "2i", 0.4005, 0.2115, 0.1054], ["O", "2i", 0.4497, 0.3245, 0.6243]], "relaxed_in": "r²SCAN+U (U = 2.5 eV on Fe)", "starting_structure": "a calculated one from the Materials Project"}, "ground_state": {"method": "r²SCAN+U", "program": "dft", "energy_above_hull_meV_per_atom": 8}, "notes_on_the_results": {"notes": ["By their coarse meshes of k-points, the list's energies can be several meV off.", "Spins are opposed in all of the Fe–Fe pairs at 5.52 Å and in none at 5.56 Å. The spins form alternating (1 −1 0) layers, 4.7 Å apart.", "This is the lowest state found from nine collinear starts. The list's distances and energies, per Fe, are from rougher runs with fewer k-points, on the structure relaxed from parallel spins. With the full k-points, and relaxed only where that promised a gain, this state lies 11.1 meV per Fe below parallel spins. Relaxing this order promised next to no gain, so its structure is the one to which the parallel start relaxed. The list leaves out further states, from −0.2 up."]}}